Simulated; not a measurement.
{"formula": "CrUSe3", "space_group": "Pnma", "property": "lattice thermal conductivity", "of": {"temperature_K": 300}, "method": {"name": "the phonons' Boltzmann equation with three-phonon, four-phonon and isotope scattering but none by electrons or spins, and wave-like tunnelling between branches, on forces from r²SCAN", "program": "The DFT code, phono3py 4.13 and FourPhonon 1.3, with our own scripts for the force constants", "known_error": "In our test on six metals, against the lattice's part in published calculations that have the electrons' scattering, three came within 15% and three were about 2 to 4 times too high, and four carbides and nitrides that we checked for their high values were 4 to 9 times too high."}, "notes": ["The crystal is taken as perfectly ordered, and any mixing of its elements on one kind of site, as in a solid solution, would usually lower the conductivity, and greatly if their masses differ widely.", "The conductivity is a mean over directions, for the perfect lattice as it is at 0 K, whether or not that survives to this temperature.", "The force constants were fitted to the forces in 70 randomly displaced supercells, without the long-range forces of Born charges, which need a gap.", "The forces are those of the ferromagnetic state that was calculated, at 0 K. Heat that the spins carry is left out, and so is their scattering of phonons. That scattering would lower the lattice's part, above all where the spins are disordered.", "In r²SCAN the crystal has no gap, or one of under 0.1 eV. Heat that electrons carry, which is most of a good metal's, is left out, and so is their scattering of phonons. In our test, InAs, InSb and black phosphorus, whose calculated gaps are under 0.1 eV, came within 13% of their measured conductivities. Cu, TiC and θ-TaN came within 15% of the lattice's part in published calculations that have that scattering, but W was 4 times as high. Al was about 2 to 3.5 times as high as published even without it. TiN, HfN, TaC and NbC, which were checked for their high values, were 4 to 9 times as high as published lattice parts.", "The strongest bonds set the cubic forces' share, which says little of a loosely held atom.", "The carriers' medians are weighted by the heat that each mode carries, and that of the free path needn't be the product of the other two. These medians follow whichever modes still carry the heat, so more scattering can raise them.", "Branches are counted from the lowest at each wavevector.", "The phonons' mesh has 315 wavevectors, and a listed mode's share of the heat is that of all its equivalent wavevectors together. The modes nearest Γ also stand for the longer waves that the mesh misses, so their shares, and those of the lowest frequencies, depend on the mesh.", "Tunnelling between branches is in the conductivity, and is left out of the shares of the heat and of the medians.", "An element's sites are numbered in the order in which the structure lists them.", "The heat capacity and the diffusivity too are the vibrations' alone.", "The supercells' electrons are smeared by 0.2 eV, which weakens any anomaly that comes from the Fermi surface.", "Wavevectors q are in the reciprocal axes of the conventional cell.", "The vibrations are calculated without spin–orbit coupling, which can shift them with such heavy atoms.", "The remaining notes are on the crystal's structure and ground state.", "A partly filled 5f shell has several states in r²SCAN, and a calculation can end in one that is up to 0.1 eV per atom above the lowest, with another gap and another ranking of the magnetic orders.", "The ground state's moments on uranium are the spins alone, without the orbital moments that spin–orbit coupling brings. The real moments on uranium, and their order, may be quite different, or they may vanish.", "r²SCAN puts the filled 5f levels of uranium too high and the empty ones too low, which can close a gap, and then makes its magnetic order unreliable.", "Without a U, r²SCAN can turn an insulating sulfide or selenide with moments into a metal, as r²SCAN did GaV₄S₈ in our tests, though most such metals had no gap in HSE06 either.", "r²SCAN can give a metal moments that are too large, or that the real one lacks, and can choose the wrong order."], "values": {"conductivity_W_per_m_K": 1.2, "conductivity_by_axis_W_per_m_K": {"a": 1.4, "b": 1.2, "c": 1.0}, "isotopically_pure_conductivity_W_per_m_K": 1.2, "conductivity_in_100_nm_grains_W_per_m_K": 0.95, "conductivity_by_axis_within_one_100_nm_grain_W_per_m_K": {"a": 1.1, "b": 1.0, "c": 0.77}, "frequency_below_which_heat_is_carried_in_100_nm_grains_cm-1": {"50%": 41, "90%": 129}, "percent_of_heat_by_the_lowest_three_branches_in_100_nm_grains": 52, "lattice_thermal_diffusivity_mm2_per_s": 0.67, "isochoric_heat_capacity_MJ_per_m3_K": 1.75, "heat_carriers": {"median_free_path_nm": 16, "median_speed_km_per_s": 1.7, "median_lifetime_ps": 7.9, "percent_of_heat_capacity_that_carries_half_the_heat": 0.8}, "frequency_below_which_heat_is_carried_cm-1": {"50%": 33, "90%": 121}, "percent_of_heat_by_frequency_cm-1": {"0 to 20": 20, "20 to 40": 38, "40 to 60": 16, "60 to 80": 4, "80 to 100": 6, "100 to 120": 5, "120 to 140": 5, "140 to 160": 3, "over 160": 2}, "percent_of_heat_by_branch": {"1": 18, "2": 19, "3": 23, "4": 6, "5": 1, "6": 1, "7 to 60": 31}, "modes_that_carry_the_most_heat": [{"branch": 3, "at": "q = (0, 0, 1/9)", "equivalent_wavevectors": 2, "frequency_cm-1": 19, "speed_km_per_s": 3.2, "lifetime_ps": 64, "percent_of_heat": 5.8}, {"branch": 3, "at": "q = (1/7, 0, 0)", "equivalent_wavevectors": 2, "frequency_cm-1": 26, "speed_km_per_s": 3.9, "lifetime_ps": 23, "percent_of_heat": 3.8}, {"branch": 3, "at": "q = (1/7, 0, 1/9)", "equivalent_wavevectors": 4, "frequency_cm-1": 33, "speed_km_per_s": 3.7, "lifetime_ps": 13, "percent_of_heat": 3.0}, {"branch": 1, "at": "q = (1/7, 0, 1/9)", "equivalent_wavevectors": 4, "frequency_cm-1": 16, "speed_km_per_s": 1.8, "lifetime_ps": 51, "percent_of_heat": 2.8}, {"branch": 3, "at": "q = (0, 1/5, 0)", "equivalent_wavevectors": 2, "frequency_cm-1": 26, "speed_km_per_s": 3.4, "lifetime_ps": 18, "percent_of_heat": 2.6}, {"branch": 4, "at": "q = (1/7, 1/5, 1/9)", "equivalent_wavevectors": 8, "frequency_cm-1": 42, "speed_km_per_s": 3.1, "lifetime_ps": 7.9, "percent_of_heat": 2.5}, {"branch": 2, "at": "q = (1/7, 0, 0)", "equivalent_wavevectors": 2, "frequency_cm-1": 16, "speed_km_per_s": 2.4, "lifetime_ps": 37, "percent_of_heat": 2.2}, {"branch": 3, "at": "q = (0, 1/5, 1/9)", "equivalent_wavevectors": 4, "frequency_cm-1": 31, "speed_km_per_s": 3.1, "lifetime_ps": 12, "percent_of_heat": 2.1}], "heat_capacity_weighted_anharmonic_linewidth_percent_of_frequency": 2.5, "cubic_forces_at_classical_thermal_displacements_percent_of_harmonic": 19, "four_phonon_percent_of_heat_carrying_phonons_scattering": 14, "tunnelling_percent_of_conductivity": 14}, "structure": {"cell": {"a": 7.429, "b": 9.467, "c": 6.463}, "sites": [["Cr", "4a", 0, 0, 0], ["U", "4c", 0.114, 0.25, 0.4439], ["Se", "4c", 0.4624, 0.25, 0.637], ["Se", "8d", 0.1799, 0.5563, 0.6661]], "relaxed_in": "r²SCAN", "starting_structure": "a calculated one from the Materials Project"}, "ground_state": {"method": "r²SCAN", "program": "dft", "energy_above_hull_meV_per_atom": 0, "magnetic_order": "ferromagnetic"}, "notes_on_the_results": {"notes": ["The conductivity would be 16% higher without four-phonon scattering, and unchanged in the relaxation-time approximation.", "Our own correction for the longest sound waves, which phono3py's mesh samples poorly, gives 13% of the conductivity.", "The grains' walls are taken to scatter every phonon. The conductivity in grains includes 0.17 W/(m K) of tunnelling, which was calculated again with the walls' scattering added to the modes' widths. The values by axis within one grain include tunnelling.", "Tunnelling isn't calculated again for the mean values without four-phonon scattering and with one isotope of each element, but is held at 0.17 W/(m K).", "By the fitted force constants, the lowest optical mode at Γ is 42 cm⁻¹, with 67% of its kinetic energy on U and 28% on Se (26% on Se2); and the lowest mode of the waves that double the cell, at q = (0, 1/2, 0), is 27 cm⁻¹, moving the atoms mostly along c, with 58% of its kinetic energy on U and 36% on Se (26% on Se2). Under 40 cm⁻¹ the fit can be off by tens of cm⁻¹, and can hide a weak instability. A mode can be low because its atoms are heavy, so these shares needn't show which atom is held most loosely.", "A separate calculation of its harmonic spectrum, by frozen waves, found no imaginary mode at its own wavevectors."]}, "run_times": {"this_property": ["Drawing of randomly displaced supercells: 2 s on 4 vCPUs (Intel Xeon).", "r²SCAN single point, 70 runs (spin-polarised): from 3.8 min (60 atoms, 16 k-points) to 43 min (100 atoms, 18 k-points) on 16 vCPUs, summing to 23 h.", "r²SCAN single point, 4 runs (100 atoms, spin-polarised): from 23 min (18 k-points) to 61 min (40 k-points) on 32 vCPUs, summing to 2.6 h.", "phono3py and FourPhonon, phonon Boltzmann transport with three-phonon scattering and randomly sampled four-phonon processes, after a fit of force constants to given forces (20 atoms, 315 three-phonon q-points): 5.1 min on 16 vCPUs (AMD EPYC).", "Together these used 454 vCPU-hours."]}}